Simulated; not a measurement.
{"formula": "SrCaMnS3", "space_group": "Pnma", "property": "electric field gradients and quadrupole couplings", "method": {"name": "r²SCAN", "program": "dft", "known_error": "In our tests on 74 crystals, none a known magnet or with a U, 83 quadrupole couplings lay typically 10% from the measured ones, but small ones can be far off, and in four salts with nearly degenerate d orbitals Fe's Mössbauer splittings were mostly 1.6 to 3 times too large."}, "notes": ["The gradients are for atoms at rest. Vzz is the tensor's principal value of largest size. A coupling is the size of eQVzz/h, for the isotope's tabulated quadrupole moment Q (Stone, IAEA, INDC(NDS)-0833, 2021). A site's number counts its element's sites in the structure's order.", "The gradients are those of the magnetic state, whose order, uneven filling of the orbitals or slight distortion can give a site a gradient or an asymmetry that the structure's symmetry forbids. Where it makes a site's atoms differ, the largest is given. An NQR line leaves out the hyperfine field of that order, which would split it.", "The remaining notes are on the crystal's structure and ground state.", "r²SCAN can choose the wrong magnetic order, or give one to a crystal that really has none."], "caution": "Some of these results are doubtful; see the notes after them.", "structure": {"cell": {"a": 8.466, "b": 4.063, "c": 15.875}, "sites": [["Sr", "4c", 0.0884, 0.25, 0.2125], ["Ca", "4c", 0.2311, 0.25, 0.9547], ["Mn", "4c", 0.1104, 0.25, 0.6263], ["S", "4c", 0.0272, 0.25, 0.4039], ["S", "4c", 0.1732, 0.25, 0.7747], ["S", "4c", 0.3668, 0.25, 0.5645]], "relaxed_in": "r²SCAN", "starting_structure": "a calculated one from the Open Quantum Materials Database"}, "values": {"sites": {"Sr": {"Vzz_1e21_V_per_m2": -2.18, "asymmetry": 0.46, "isotope": "87Sr", "quadrupole_coupling_size_MHz": 16.1, "highest_NQR_line_MHz": 2.63}, "Ca": {"Vzz_1e21_V_per_m2": 1.9, "asymmetry": 0.59, "isotope": "43Ca", "quadrupole_coupling_size_MHz": 1.87, "highest_NQR_line_MHz": 0.387}, "Mn": {"Vzz_1e21_V_per_m2": 1.05, "asymmetry": 0.29, "Vzz_axis": "towards a neighbouring S", "isotope": "55Mn", "quadrupole_coupling_size_MHz": 8.37, "highest_NQR_line_MHz": 2.47}, "S1": {"Vzz_1e21_V_per_m2": -3.76, "asymmetry": 0.8, "isotope": "33S", "quadrupole_coupling_size_MHz": 6.31, "highest_NQR_line_MHz": 3.48}, "S2": {"Vzz_1e21_V_per_m2": 2.92, "asymmetry": 0.13, "isotope": "33S", "quadrupole_coupling_size_MHz": 4.9, "highest_NQR_line_MHz": 2.46}, "S3": {"Vzz_1e21_V_per_m2": 2.21, "asymmetry": 0.07, "isotope": "33S", "quadrupole_coupling_size_MHz": 3.71, "highest_NQR_line_MHz": 1.86}}}, "ground_state": {"method": "r²SCAN", "program": "dft", "energy_above_hull_meV_per_atom": 63, "magnetic_order": "antiferromagnetic"}, "notes_on_the_results": {"notes": ["By Löwdin's projections, Mn's d orbitals hold 5.41 electrons, and dxy + dx²−y² − (dxz + dyz)/2 − dz² is +0.01, with z along the axis of Vzz. These counts move charge from anions to cations, so they compare only between sites with like neighbours, and to about 0.03 electron. A positive imbalance makes Vzz more positive, but uneven p orbitals, which aren't counted, often outweigh it.", "Where the asymmetry is near 1, Vzz's sign and axis say little.", "The remaining notes are on the crystal's structure and ground state.", "Without a U, the gap in r²SCAN of a compound with moments on an open d shell can be several times too narrow."]}, "run_times": {"this_property": ["r²SCAN single point with electric field gradients (48 atoms, 48 k-points, spin-polarised): 3.1 min on 16 vCPUs (Intel Xeon).", "r²SCAN single point (48 atoms, 48 k-points, spin-polarised): 3.6 min on 16 vCPUs (Intel Xeon).", "Together these used 1.8 vCPU-hours."]}}